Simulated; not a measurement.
{"formula": "YCuO2", "space_group": "P6_3/mmc", "property": "point defect", "of": {"defect": "Cl on O's site"}, "method": {"name": "r²SCAN supercell at one k-point, searched from several starting structures in PBEsol, corrected for its size, and set against HSE06's band edges", "program": "VASP 6.6.1, with our DFT code for the band edges and the permittivity, and pydefect 0.10.1 for the correction", "known_error": "Twenty donors' levels were 0.15 eV from measured ones on average, but the seven deeper than 0.1 eV were 0.4 off and the worst 1.4; formation energies were 0.5 eV off for Schottky and Frenkel pairs, nearly all in halides, and a like calculation of neutral oxygen vacancies was 0.8 eV off."}, "notes": ["Charges from +1 to −1 were calculated, in a supercell of 72 atoms whose images lie 10.6 Å apart. There, at one mean-value k-point, away from Γ, VASP relaxed nine defect structures with PBEsol, and then, with r²SCAN, the best at each charge that the defect held. A relaxation stops, often at its first step in the second functional, once it is predicted to gain under 4 meV more in the first or 8 meV in the second, and that gain is counted. One that runs out of steps may have up to 50 meV left. The size correction (after Kumagai and Oba) uses a static permittivity of 7.7 to 11.6 by axis.", "Cl₂ and O₂ are taken as no richer than at 1000 K and 1 bar, and all else is at 0 K.", "The remaining notes are on the crystal's structure and ground state.", "r²SCAN binds monovalent Cu in oxides too weakly against divalent Cu and the metal, by about 0.1 eV for each Cu atom in our test against measurement. So it makes Cu₂O unstable against CuO and Cu, though the real one is stable.", "r²SCAN puts Cu's and Ag's filled d levels too high, so such a compound's gap is typically 0.8 to 1.5 eV too narrow, and can close."], "caution": "Some of these results are doubtful; see the notes after them.", "structure": {"cell": {"a": 3.533, "c": 11.329}, "sites": [["Y", "2a", 0, 0, 0], ["Cu", "2c", "1/3", "2/3", 0.25], ["O", "4f", "1/3", "2/3", 0.0904]], "relaxed_in": "r²SCAN", "starting_structure": "a calculated one from the Materials Project"}, "values": {"host_band_gap_eV": 3.95, "stable_charges": [1, 0, -1], "transition_levels": [{"charges": "+1/0", "above_valence_band_eV": 2.54, "below_conduction_band_eV": 1.41}, {"charges": "0/-1", "above_valence_band_eV": 2.73, "below_conduction_band_eV": 1.21}], "formation_energy_with_fermi_level_at_valence_band_top_eV": {"+1": 0.62, "0": 3.16, "-1": 5.89}, "formation_energy_with_fermi_level_in_mid_gap_eV": 2.59, "growth_for_these_energies": {"favours_the_defect": "most", "chemical_potentials_from_elements_at_0_K_eV": {"Cl": -1.42, "O": -1.54}, "in_equilibrium_with": ["the phases into which the crystal would decompose, in its place", "elemental Cu", "solid YOCl from the Materials Project"]}, "unpaired_electrons": {"+1": 0, "0": 1, "-1": 0}, "capture_of_a_carrier": {"charge_before": 0, "captures": "hole", "zero_phonon_line_eV": 2.54, "relaxation_energy_eV": 0.78, "mean_phonon_energy_meV": 49, "huang_rhys_factor": null, "classical_barrier_to_nonradiative_capture_eV": 0.99, "emission_peak_if_radiative_eV": 1.76, "emission_width_at_300_K_eV": 0.54}}, "ground_state": {"method": "r²SCAN", "program": "our DFT code", "energy_above_hull_meV_per_atom": 20, "magnetic_order": "none"}, "notes_on_the_results": {"notes": ["Aligned by the mean electrostatic potential, HSE06's valence-band top lies 0.72 eV below r²SCAN's, and its conduction-band bottom 0.22 eV above r²SCAN's, whose gap is 3.00 eV with the supercell's settings. Unless it is said below, a deep level stays put while those edges move, so its depth changes by that edge's shift.", "At a charge of +1, it has 1 Cu at 2.18 Å and 3 Y at 2.74 to 2.83 Å, where O had 1 Cu at 1.81 Å and 3 Y at 2.28 Å, and lies 0.6 Å off the site, and one Cu atom has moved 1.2 Å off its site. At a charge of 0, with one unpaired electron and 58% of the atoms' spin on three Cu, it has 1 Cu at 2.23 Å and 3 Y at 2.70 to 2.90 Å, where O had 1 Cu at 1.81 Å and 3 Y at 2.28 Å, and lies 0.7 Å off the site, and one Cu atom has moved 1.1 Å off its site. At a charge of −1, it has 1 Cu at 2.20 Å and 3 Y at 2.69 to 2.97 Å, where O had 1 Cu at 1.81 Å and 3 Y at 2.28 Å, and lies 0.8 Å off the site, and one Cu atom has moved 1.0 Å off its site.", "These energies put the crystal 20 meV per atom above its competing phases of other formulas, which is within the functional's error, so it is taken as level with them, which narrows the chemical potentials' range or fixes them.", "At a charge of 0 the defect can capture a hole from the valence-band top, which frees 2.54 eV. The atoms then move, by 5.0 amu^½ Å in mass-weighted distance, and give 0.78 eV to phonons, so the emission peaks at 1.76 eV. Of that relaxation, 0.20 eV is the correction for the cell's size, mostly for the ions' polarisation beyond it. The motion and its forces are only those within the cell. By the forces that set off that motion, the phonons' mean energy is 49 meV, and so the Huang–Rhys factor is 16. That makes the band 0.46 eV wide at half its height in the cold, and 0.54 eV at 300 K. The two states' parabolas cross 0.99 eV up, which is the classical barrier to capture without light. Any error in HSE06's gap passes into these energies. Stiff modes rule the phonons' mean energy, and far softer ones the atoms' motion, so that Huang–Rhys factor can't be trusted. The hole is taken from its band's edge, though by this method it first traps itself in this crystal, by 0.19 eV, which would lower the zero-phonon line by as much. In our tests in GaN, this method's emission peaks were 0.15 to 0.9 eV too low.", "The charge 0 is stable by only 0.10 eV, which is within this method's error, so it may not be stable at all. Only the nearest neighbours are listed, so longer bonds may be left out. HSE06 often makes so wide a gap too narrow, by a few tenths of an eV or, in the widest, by over 2 eV, so levels may lie further from one edge or both than is given, and one just inside the true gap may be missed. The edges' error also passes into the formation energies of charged states, and of those with a shallow or localised carrier."]}, "run_times": {"this_property": ["Our DFT code, r²SCAN single point (8 atoms, 98 k-points): 5 s on 4 vCPUs (Intel Xeon 6975P-C).", "Our DFT code, HSE06 single point with band energies (8 atoms, 98 k-points, bands at 2 k-points): 18 s on 16 vCPUs (AMD EPYC).", "Our DFT code, r²SCAN single point with band energies (8 atoms, 192 k-points, bands at 4 k-points): 6 s on 4 vCPUs (AMD EPYC).", "Our DFT code, r²SCAN DFPT Γ-point phonons, permittivity and Born charges with their ground state (8 atoms, 98 k-points, further k-points of its own for the field's response): 65 s on 4 vCPUs (Intel Xeon Platinum 8259CL).", "pydefect, finite-size charge corrections, 10 runs: 2 to 3 s each on 4 vCPUs (AMD EPYC), summing to 27 s.", "Its runs, timed or not, include those on the perfect crystal, and any on an element, but not those behind its hull of competing phases."]}}